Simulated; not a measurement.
{"formula": "BaGa2AlGe", "space_group": "Imm2", "property": "optical response and colour of a metal", "method": {"name": "r²SCAN", "program": "dft", "known_error": "In our tests on 21 metals, its reflectance near 633 nm missed the measured one by 4 percentage points in the median, but by 19 to 28 in copper, TiN and AuAl₂, and in an earlier test by 38 in VN."}, "notes": ["The spectrum is that of independent particles, without local fields or spin–orbit coupling. The free electrons' damping isn't calculated, but taken as 0.1 eV. The transitions between bands are smeared by 0.1 eV, and their lifetimes, which would smooth peaks and dips, are left out.", "A reflectance is a flat surface's at normal incidence, and the colour is that of its mirror reflection in daylight. They and ε are means over polarisations. The film is free-standing and has that mean ε, and the sunlight is AM1.5G. The sphere is far smaller than the wavelength, and a value for a range is a mean over photon energy.", "The lowest plasmon is taken as the first energy at which ε₁ rises through zero with an ε₂ under 2, or under 5 if that zero is sharp. The strongest peak of energy loss can lie far higher. Over 8 eV ε₁ often grazes zero, so the plasmon can be many eV wide, and another zero could have counted. Its energy hasn't been tested against measurement."], "values": {"unscreened_plasma_energy_of_free_electrons_eV": 4.33, "least_unscreened_plasma_energy_over_polarisations_eV": 2.28, "polarisation_of_plasmon_and_onset": "along b", "lowest_plasmon_eV": 12.41, "interband_onset_eV": null, "reflectance_percent": {"450 nm": 61, "550 nm": 60, "633 nm": 59, "650 nm": 59}, "permittivity_at_633_nm": {"ε1": 2.7, "ε2": 29}, "interband_ε2": {"0.5 eV": 36, "0.75 eV": 42, "1 eV": 31, "1.25 eV": 27, "1.5 eV": 26, "2 eV": 29, "3 eV": 18, "5 eV": 6.1}, "colour_CIELAB": {"L*": 82, "a*": 0, "b*": -1, "C*": 1}, "sunlight_absorbed_by_an_opaque_piece_percent": 39, "daylight_through_a_10_nm_film_percent": 15, "width_of_hyperbolic_range_eV": 0.0, "absorption_of_a_small_sphere_in_water_um2_per_um3": {"400 to 700 nm": 11, "700 to 1350 nm": 3.9}, "mean_interband_ε2_from_800_to_2500_nm": 32}, "structure": {"cell": {"a": 4.572, "b": 4.726, "c": 10.524}, "sites": [["Ba", "2a", 0, 0, 0], ["Ga", "2a", 0, 0, 0.3694], ["Ga", "2b", 0, 0.5, 0.7467], ["Al", "2b", 0, 0.5, 0.249], ["Ge", "2a", 0, 0, 0.6206]], "relaxed_in": "r²SCAN", "starting_structure": "a calculated one from the Alexandria database"}, "ground_state": {"method": "r²SCAN", "program": "dft", "energy_above_hull_meV_per_atom": 84, "magnetic_order": "none"}, "notes_on_the_results": {"notes": ["The free electrons' plasma energy is 4.33 eV (4.7 along a, 5.4 along b and 2.3 along c). The plasmon is given for light polarised along b, where the crystal conducts best. With the transitions between bands, the lowest plasmon lies at 12.41 eV, where that polarisation's ε₁ rises through zero and ε₂, with the free electrons' part, is 0.27.", "Up to 8 eV, the mean ε₂ of the transitions between bands has a local peak of 42 at 0.7 eV. For light polarised along b, the ε₂ of the transitions between bands is already over 1 at 0.3 eV, the lowest energy that is looked at, so no onset is given. A clear window, in which it stays under 1 just above the plasmon, is looked for only where the plasmon lies under 5 eV.", "At 633 nm, by axis, ε is −0.19 + 26i along a, −5.2 + 27i along b and 14 + 34i along c. Depending on the polarisation, it reflects 58% along a, 62% along b and 58% along c, a contrast of 4 points.", "The absorption of a small sphere of it in water has no strong, clear peak between 0.5 and 5 eV, but rises to 71 μm² per μm³ by 5 eV. The sphere's plasmon needs ε₁ near −3.5 and a small ε₂.", "From 0.34 eV to 2.39 eV, ε₁ is negative for one polarisation and positive for another. But to count as hyperbolic it has to be larger in size than ε₂ in both, and no such range is 0.05 eV wide. Within that stretch it comes nearest at 0.53 eV, where ε is −31 + 55i along a, −43 + 67i along b and 15 + 25i along c."]}, "run_times": {"this_property": ["r²SCAN single point with independent-particle optics (5 atoms, 480 k-points, 240-point k-mesh for the optics, 66 bands, k·p interpolation between the k-points): 47 s on 4 vCPUs (AMD EPYC)."]}}